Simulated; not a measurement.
{"formula": "CuAgZnGa", "space_group": "F-43m", "property": "plasma frequency and Fermi velocity", "method": {"name": "r²SCAN", "program": "The DFT code and BoltzTraP2 26.3.1", "known_error": "In our tests on 28 metals, its plasma frequencies missed the measured ones by 13% in the median and were mostly too high, most of all in the magnets Fe and FeSn, at 1.7 and 2.6 times the measured."}, "notes": ["BoltzTraP2 interpolated the bands from 120 irreducible k-points. The sums over the Fermi surface are at 300 K, without spin–orbit coupling. The plasma frequency is Drude's, unscreened. All electrons are taken to have one mean free path λ, which isn't calculated. Correlations that make electrons heavier are left out."], "structure": {"cell": {"a": 6.14}, "sites": [["Cu", "4a", 0, 0, 0], ["Ag", "4b", 0.5, 0.5, 0.5], ["Zn", "4c", 0.25, 0.25, 0.25], ["Ga", "4d", 0.75, 0.75, 0.75]], "relaxed_in": "r²SCAN", "starting_structure": "a calculated one from the Open Quantum Materials Database"}, "values": {"plasma_frequency_eV": 8.4, "rms_fermi_velocity_1e5_m_per_s": 14.4, "resistivity_times_mean_free_path_1e-16_ohm_m2": 10.2}, "ground_state": {"method": "r²SCAN", "program": "dft", "energy_above_hull_meV_per_atom": 121, "magnetic_order": "none"}, "notes_on_the_results": {"notes": ["On their own k-mesh, these sums have 0.19 states per eV and atom at the Fermi level."]}, "run_times": {"this_property": ["r²SCAN single point with band energies, 3 runs (4 atoms, 9×9×9 k-mesh): from 10 s (bands at 56 k-points) to 48 s (bands at 320 k-points) on 4 vCPUs (Intel Xeon), summing to 71 s.", "BoltzTraP2, band interpolation and Boltzmann transport, 2 runs (4 atoms, 4 bands): 7 s (56 irreducible k-points) and 7 s (120 irreducible k-points) on 4 vCPUs (AMD EPYC).", "Together these used 5.7 vCPU-minutes."]}}